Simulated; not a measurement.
{"formula": "CaScBi2", "space_group": "R-3m", "property": "Bader charges", "method": {"name": "r²SCAN+rVV10, with Bader's analysis of the density", "program": "our DFT code", "known_error": "In our tests on over 100 crystals, our DFT code's and VASP's mean charges of an element differed by 0.01 e in the median, and by about 0.3 e at most, in perchlorates, where our DFT code's match a calculation with all the electrons."}, "notes": ["A Bader charge is not an oxidation state: in a salt it's usually smaller, and in an alloy it also counts how the atoms share the space.", "Our own script averages the atoms' charges, and gives any maximum of the density on a bond between two like atoms of a non-metal or metalloid to those atoms.", "Electrons between the atoms, as in an electride, count as an atom's unless the density has a maximum there.", "The values leave out spin–orbit coupling."], "values": {"mean_charges_e": {"Ca": 1.39, "Sc": 1.53, "Bi": -1.46}, "mean_basin_volumes_Å3": {"Ca": 15.4, "Sc": 12.9, "Bi": 45.8}}, "structure": {"cell": {"a": 4.324, "c": 22.223}, "sites": [["Ca", "3a", 0, 0, 0], ["Sc", "3b", 0, 0, 0.5], ["Bi", "6c", 0, 0, 0.2415]], "relaxed_in": "r²SCAN+rVV10", "starting_structure": "a calculated one from the Alexandria database"}, "ground_state": {"method": "r²SCAN+rVV10", "program": "our DFT code", "energy_above_hull_meV_per_atom": 71, "magnetic_order": "none"}, "run_times": {"this_property": ["Our DFT code, r²SCAN+rVV10 single point with Bader charges (4 atoms, 2,025 k-points): 29 s on 4 vCPUs (Intel Xeon)."]}}